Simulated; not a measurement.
{"formula": "Bi(TeO3)I", "space_group": "P2_1/c", "property": "orbital make-up of the electronic states", "method": {"name": "r²SCAN+rVV10, with Löwdin's projections of the states", "program": "our DFT code", "known_error": "In our tests on 61 crystals, our DFT code and VASP agreed within 0.05 eV on a centre and 1 point on a share nine times in ten, but another choice of orbitals often changes a share by 10 to 60% of itself, and typically moves a centre by 0.1 eV, or by 0.3 for an early metal's d and 0.7 for a metal's p."}, "notes": ["Our DFT code projects the states on free atoms' orbitals, made orthogonal by Löwdin's method, and our own script averages over energy, so counts and shares are approximate.", "A shell's centre is the mean energy of the middle 80% of its filled states, over all its element's atoms, and its marks are the means around their 10% and 90% points. Its count includes its share of the bonds, so a formally empty shell has one too.", "What a shell has below the lowest energy that is counted, as in the 2s bands of N, O and F, is left out, so its count can be short.", "Energies are from the valence-band top, and states are counted down to −12 eV, or −17 for Bi 6s and Te 5s. A shell may have gaps between its marks, so its centre is a mean and needn't be a level. Weight in a distant band can pull a mark far out, and the centre too.", "The shares of the highest filled and the lowest empty state are means over any states that are degenerate with them. Those within 0.3 eV can differ, since a flatter band nearby can outweigh that state.", "The rest of the states lies in shells that aren't named, such as most elements' outer s, or in no orbital, as between the atoms.", "These states are calculated without spin–orbit coupling, which would split Bi 6p, I 5p and Te 5p.", "The remaining notes are on the crystal's structure and ground state.", "Without spin–orbit coupling, a wide gap in r²SCAN+rVV10 of an oxide of Bi is typically within about 10% of the measured edge of absorption.", "With spin–orbit coupling a gap in r²SCAN+rVV10 is usually too narrow, so it needn't be nearer the real one than the gap without."], "caution": "The crystal's structure or ground state is in some doubt; see the notes after the results.", "values": {"filled_shells": {"Bi 6s": {"electrons_per_atom": 1.9, "centre_eV": -8.87, "lower_mark_eV": -11.6, "upper_mark_eV": -1.6}, "Bi 6p": {"electrons_per_atom": 1.5, "centre_eV": -4.13, "lower_mark_eV": -7.8, "upper_mark_eV": -1.5}, "Te 5s": {"electrons_per_atom": 1.4, "centre_eV": -8.84, "lower_mark_eV": -11.2, "upper_mark_eV": -1.9}, "Te 5p": {"electrons_per_atom": 1.9, "centre_eV": -4.72, "lower_mark_eV": -6.8, "upper_mark_eV": -1.9}, "I 5p": {"electrons_per_atom": 5.4, "centre_eV": -0.86, "lower_mark_eV": -2.7, "upper_mark_eV": -0.2}, "O 2p": {"electrons_per_atom": 5.0, "centre_eV": -3.36, "lower_mark_eV": -7.0, "upper_mark_eV": -1.3}}, "shares_within_0.3_eV_of_the_valence_band_top_percent": {"I 5p": 84, "O 2p": 10, "Bi 6s": 2, "Bi 6p": 2, "Te 5p": 1, "the rest": 1}, "shares_within_0.3_eV_of_the_conduction_band_bottom_percent": {"Te 5p": 48, "Bi 6p": 18, "O 2p": 14, "I 5p": 4, "the rest": 16}, "shares_of_the_highest_filled_state_percent": {"I 5p": 92, "O 2p": 5, "Bi 6p": 1, "the rest": 1}, "shares_of_the_lowest_empty_state_percent": {"Te 5p": 51, "Bi 6p": 16, "O 2p": 13, "I 5p": 3, "the rest": 17}}, "structure": {"cell": {"a": 9.074, "b": 7.078, "c": 8.014, "beta": 104.23}, "sites": [["Bi", "4e", 0.0951, 0.1265, 0.328], ["Te", "4e", 0.2371, 0.6784, 0.507], ["I", "4e", 0.3705, 0.1636, 0.6474], ["O", "4e", 0.0696, 0.6473, 0.9721], ["O", "4e", 0.1084, 0.0029, 0.8748], ["O", "4e", 0.2093, 0.6202, 0.7273]], "relaxed_in": "r²SCAN+rVV10", "starting_structure": "a calculated one from the Materials Project"}, "ground_state": {"method": "r²SCAN+rVV10", "program": "our DFT code", "energy_above_hull_meV_per_atom": 0, "magnetic_order": "none"}, "notes_on_the_results": {"notes": ["The remaining notes are on the crystal's structure and ground state.", "Learned potentials relaxed some other structures of this formula and put them higher, and DFT didn't calculate them, so one may still be lower.", "The ground state's band edges weren't searched for again with spin–orbit coupling, so its gap with that may be too wide."]}, "run_times": {"this_property": ["Our DFT code, r²SCAN+rVV10 single point with density of states (24 atoms, 48 k-points, 392-point k-mesh for the density of states): 96 s on 16 vCPUs (AMD EPYC)."]}}